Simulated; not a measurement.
{"formula": "Sc4AsTe2S", "space_group": "P2/m", "property": "electric field gradients and quadrupole couplings", "method": {"name": "r²SCAN", "program": "dft", "known_error": "In our tests on 74 crystals, 83 quadrupole couplings of various elements lay typically 10% from the measured ones, and within 25% four times in five, though small ones can be far off."}, "notes": ["The gradients are for atoms at rest. Vzz is the tensor's principal value of largest size. A coupling is the size of eQVzz/h, for the isotope's tabulated quadrupole moment Q (Stone, IAEA, INDC(NDS)-0833, 2021). A site's number counts its element's sites in the structure's order.", "Spin–orbit coupling is left out, which can move the gradients at and beside Te. In our tests it moved some heavy elements' by next to nothing, and Bi's in Bi₂Se₃ by over half."], "structure": {"cell": {"a": 6.792, "b": 3.931, "c": 7.01, "beta": 108.93}, "sites": [["Sc", "2m", 0.2705, 0, 0.7956], ["Sc", "2n", 0.241, 0.5, 0.2087], ["As", "1a", 0, 0, 0], ["Te", "1f", 0, 0.5, 0.5], ["Te", "1g", 0.5, 0, 0.5], ["S", "1e", 0.5, 0.5, 0]], "relaxed_in": "r²SCAN", "starting_structure": "a calculated one from the Alexandria database"}, "values": {"sites": {"Sc1": {"Vzz_1e21_V_per_m2": -1.11, "asymmetry": 0.2, "isotope": "45Sc", "quadrupole_coupling_size_MHz": 5.91, "highest_NQR_line_MHz": 1.26}, "Sc2": {"Vzz_1e21_V_per_m2": 1.14, "asymmetry": 0.42, "isotope": "45Sc", "quadrupole_coupling_size_MHz": 6.07, "highest_NQR_line_MHz": 1.28}, "As": {"Vzz_1e21_V_per_m2": 0.55, "asymmetry": 0.18, "Vzz_axis": "along a", "isotope": "75As", "quadrupole_coupling_size_MHz": 4.16, "highest_NQR_line_MHz": 2.09}, "Te1": {"Vzz_1e21_V_per_m2": 6.04, "asymmetry": 0.23}, "Te2": {"Vzz_1e21_V_per_m2": 7.02, "asymmetry": 0.31}, "S": {"Vzz_1e21_V_per_m2": 0.79, "asymmetry": 0.77, "isotope": "33S", "quadrupole_coupling_size_MHz": 1.32, "highest_NQR_line_MHz": 0.722}}}, "ground_state": {"method": "r²SCAN", "program": "dft", "energy_above_hull_meV_per_atom": 50, "magnetic_order": "none"}, "notes_on_the_results": {"notes": ["By Löwdin's projections, As's p orbital along the axis of Vzz holds 1.39 electrons, and the two across it 1.40 each on average. These counts move charge from anions to cations, so they compare only between sites with like neighbours, and to about 0.03 electron. In our tests an imbalance of under 0.2 electron followed the gradient poorly.", "At Sc1, Sc2, Te1, Te2 and S, a coarser mesh of k-points may change the gradient by up to a quarter, or by 0.04 × 10²¹ V/m² where it is small."]}, "run_times": {"this_property": ["r²SCAN single point with electric field gradients, 2 runs (8 atoms): 17 s (1,008 k-points) and 53 s (2,200 k-points) on 16 vCPUs (Intel Xeon).", "r²SCAN single point (8 atoms, 490 k-points): 18 s on 16 vCPUs (Intel Xeon).", "Together these used 23 vCPU-minutes."]}}